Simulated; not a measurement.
{"formula": "Sr4Ca8Mg", "space_group": "C2/m", "property": "Bader charges", "method": {"name": "r²SCAN, with Bader's analysis of the density", "program": "our DFT code", "known_error": "In our tests on over 100 crystals, our DFT code's and VASP's mean charges of an element differed by 0.01 e in the median, and by about 0.3 e at most, in perchlorates, where our DFT code's match a calculation with all the electrons."}, "notes": ["Sites are numbered by element in the order of the structure's list, and are given only where an element's atoms differ by 0.05 e or more.", "A Bader charge is not an oxidation state: in a salt it's usually smaller, and in an alloy it also counts how the atoms share the space.", "Our own script averages the atoms' charges, and gives any maximum of the density on a bond between two like atoms of a non-metal or metalloid to those atoms.", "Electrons between the atoms, as in an electride, count as an atom's unless the density has a maximum there."], "structure": {"cell": {"a": 13.111, "b": 6.18, "c": 15.113, "beta": 105.71}, "sites": [["Sr", "4i", 0.1605, 0, 0.547], ["Sr", "4i", 0.4126, 0, 0.8654], ["Ca", "4i", 0.0921, 0, 0.7948], ["Ca", "4i", 0.211, 0, 0.2986], ["Ca", "4i", 0.2717, 0, 0.0711], ["Ca", "4i", 0.4815, 0, 0.6252], ["Mg", "2a", 0, 0, 0]], "relaxed_in": "r²SCAN", "starting_structure": "a calculated one from the Alexandria database"}, "values": {"mean_charges_e": {"Sr": 0.9, "Ca": -0.13, "Mg": -2.55}, "charges_of_unlike_sites_e": {"Sr1": 0.8, "Sr2": 1.0, "Ca1": 0.51, "Ca2": -0.64, "Ca3": -0.09, "Ca4": -0.31}, "mean_basin_volumes_Å3": {"Sr": 32.7, "Ca": 47.9, "Mg": 75.2}}, "ground_state": {"method": "r²SCAN", "program": "our DFT code", "energy_above_hull_meV_per_atom": 42, "magnetic_order": "none"}, "run_times": {"this_property": ["Our DFT code, r²SCAN single point with Bader charges (13 atoms, 180 k-points): 22 s on 16 vCPUs (AMD EPYC)."]}}